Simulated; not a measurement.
{"formula": "Pd4Al3Si", "space_group": "R3", "property": "optical response and colour of a metal", "method": {"name": "r²SCAN", "program": "dft", "known_error": "In our tests on 21 metals, its reflectance near 633 nm missed the measured one by 4 percentage points in the median, but by 19 to 28 in copper, TiN and AuAl₂, and in an earlier test by 38 in VN."}, "notes": ["The spectrum is that of independent particles, without local fields or spin–orbit coupling. The free electrons' damping isn't calculated, but taken as 0.1 eV. The transitions between bands are smeared by 0.1 eV, and their lifetimes, which would smooth peaks and dips, are left out.", "A reflectance is a flat surface's at normal incidence, and the colour is that of its mirror reflection in daylight. They and ε are means over polarisations. The film is free-standing and has that mean ε, and the sunlight is AM1.5G. The sphere is far smaller than the wavelength, and a value for a range is a mean over photon energy. The dip is the lowest clear local minimum from 390 to 750 nm, and its place is only rough.", "The lowest plasmon is taken as the first energy at which ε₁ rises through zero with an ε₂ under 2, or under 5 if that zero is sharp. The strongest peak of energy loss can lie far higher. Over 8 eV ε₁ often grazes zero, so the plasmon can be many eV wide, and another zero could have counted. Its energy hasn't been tested against measurement."], "values": {"unscreened_plasma_energy_of_free_electrons_eV": 4.55, "polarisation_of_plasmon_and_onset": "none, as they are those of the mean ε", "lowest_plasmon_eV": 18.97, "interband_onset_eV": null, "reflectance_percent": {"450 nm": 48, "550 nm": 52, "633 nm": 50, "650 nm": 48}, "permittivity_at_633_nm": {"ε1": 7.4, "ε2": 20}, "dip_in_reflectance": {"wavelength_nm": 660, "reflectance_percent": 48}, "interband_ε2": {"0.5 eV": 13, "0.75 eV": 8.5, "1 eV": 17, "1.25 eV": 27, "1.5 eV": 24, "2 eV": 21, "3 eV": 16, "5 eV": 6.8}, "colour_CIELAB": {"L*": 77, "a*": -2, "b*": 3, "C*": 3}, "sunlight_absorbed_by_an_opaque_piece_percent": 47, "daylight_through_a_10_nm_film_percent": 22, "width_of_hyperbolic_range_eV": 0.0, "absorption_of_a_small_sphere_in_water_um2_per_um3": {"400 to 700 nm": 13, "700 to 1350 nm": 5.1}, "mean_interband_ε2_from_800_to_2500_nm": 18}, "structure": {"cell": {"a": 6.891, "c": 8.297}, "sites": [["Pd", "3a", 0, 0, 0], ["Pd", "9b", 0.0349, 0.264, 0.479], ["Al", "9b", 0.1087, 0.7078, 0.9069], ["Si", "3a", 0, 0, 0.7019]], "relaxed_in": "r²SCAN", "starting_structure": "a calculated one from the Materials Project"}, "ground_state": {"method": "r²SCAN", "program": "dft", "energy_above_hull_meV_per_atom": 3, "magnetic_order": "none"}, "notes_on_the_results": {"notes": ["The free electrons' plasma energy is 4.55 eV (4.5 across c and 4.6 along c). The mean ε₁ first rises through zero at 0.82 eV, but with an ε₂ of 14 that is too damped to count as a plasmon. The lowest zero that is sharp, or has little loss, is the plasmon at 18.97 eV.", "Up to 8 eV, the mean ε₂ of the transitions between bands has local peaks of 27 at 1.3 eV and 22 at 2.1 eV. It is already over 1 at 0.3 eV, the lowest energy that is looked at, so no onset is given. A clear window, in which it stays under 1 just above the plasmon, is looked for only where the plasmon lies under 5 eV.", "At 633 nm, depending on the polarisation, it reflects 51% across c and 47% along c, a contrast of 3 points by the unrounded values.", "The absorption of a small sphere of it in water has no strong, clear peak between 0.5 and 5 eV, but rises to 66 μm² per μm³ by 5 eV. The sphere's plasmon needs ε₁ near −3.5 and a small ε₂.", "From 7.24 eV to 7.52 eV, ε₁ is negative for one polarisation and positive for another, and that is the widest of several such stretches. But to count as hyperbolic it has to be larger in size than ε₂ in both, and no such range is 0.05 eV wide. Within that stretch it comes nearest at 7.36 eV, where ε is −0.15 + 5.7i across c and 0.09 + 5.9i along c."]}, "run_times": {"this_property": ["r²SCAN single point with independent-particle optics (8 atoms, 648 k-points, 56 empty bands, k·p interpolation between the k-points): 37 min on 4 vCPUs (AMD EPYC)."]}}